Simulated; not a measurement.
{"formula": "C5H4NBr3", "space_group": "C2/m", "property": "effective masses", "method": {"name": "r²SCAN+rVV10 without spin–orbit coupling or phonons, as the bare bands' conductivity masses, averaged over each edge's carriers at 300 K", "program": "The DFT code and BoltzTraP2 26.3.1", "known_error": "We have no test on crystals of molecules or on bands as narrow as its electrons', whose masses depend strongly on the functional, and whose real carriers often hop as small polarons."}, "notes": ["A carrier's mass is the harmonic mean over directions.", "The distance to the next band is the least at one k-point, among the states within 0.1 eV of the edge.", "Coordinates of k are in the reciprocal axes of the conventional cell.", "The remaining notes are on the crystal's structure and ground state.", "In a crystal of molecules, the gap in r²SCAN+rVV10 was typically 35 to 45% narrower than by G₀W₀ in our tests."], "structure": {"cell": {"a": 11.557, "b": 6.755, "c": 10.412, "beta": 93.87}, "sites": [["C", "4i", 0.0902, 0, 0.258], ["C", "4i", 0.1416, 0, 0.1419], ["C", "4i", 0.1587, 0, 0.3721], ["C", "4i", 0.2621, 0, 0.1434], ["C", "4i", 0.3285, 0, 0.2585], ["H", "4i", 0.0905, 0, 0.051], ["H", "4i", 0.1255, 0, 0.4667], ["H", "4i", 0.3213, 0, 0.4576], ["H", "4i", 0.4227, 0, 0.2678], ["N", "4i", 0.2737, 0, 0.3679], ["Br", "4i", 0.0722, 0, 0.7352], ["Br", "4i", 0.3335, 0, 0.9863], ["Br", "4i", 0.3606, 0, 0.6612]], "relaxed_in": "r²SCAN+rVV10", "starting_structure": "a measured one from the Crystallography Open Database"}, "values": {"electron_mass_mₑ": 9.5, "electron_masses_by_direction_mₑ": {"along b": 5.0, "at 9° from the normal to the bc plane": 13, "at 9° from c": 25}, "electron_density_of_states_mass_mₑ": 13, "effective_density_of_conduction_states_at_300_K_per_cm3": 1.2e+21, "conduction_bottom_at": "near k = (0.27, 0.4, −0.38)", "distance_to_the_next_conduction_band_eV": 0.0, "hole_mass_mₑ": 1.7, "hole_masses_by_direction_mₑ": {"along b": 0.85, "along a": 2.2, "normal to the ab plane": 7.4}, "hole_density_of_states_mass_mₑ": 2.0, "effective_density_of_valence_states_at_300_K_per_cm3": 7.2e+19, "valence_top_at": "Γ", "distance_to_the_next_valence_band_eV": 0.02}, "ground_state": {"method": "r²SCAN+rVV10", "program": "dft", "energy_above_hull_meV_per_atom": 248, "magnetic_order": "none"}, "run_times": {"this_property": ["r²SCAN+rVV10 single point with band energies, 5 runs (26 atoms, 24 k-points): from 7 s (bands at 42 k-points) to 35 s (bands at 320 k-points) on 16 vCPUs (AMD EPYC), summing to 86 s.", "r²SCAN+rVV10 single point with band energies (26 atoms, 24 k-points, bands at 1 k-point): 6 s on 4 vCPUs (AMD EPYC).", "BoltzTraP2, band interpolation and Boltzmann transport (26 atoms, 5 bands, 525 irreducible k-points): 4 s on 4 vCPUs (AMD EPYC).", "Together these used 24 vCPU-minutes."]}}